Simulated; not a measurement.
{"formula": "Au3In2Sn2", "space_group": "C2/m", "property": "relaxed structure and formation energy", "method": {"name": "r²SCAN", "program": "dft", "known_error": "On alloys and other crystals with few anions or none in our tests, it missed measured formation enthalpies by 0.05 eV per atom and volumes by 1.5% on average. Its competing phases and elements may have used any of our builds. Put on one zero, their energies agreed within 0.13 meV per atom in nine of ten, but about one magnetic run in fifty ended in another state."}, "notes": ["The values with spin–orbit coupling rest on a further run, with no atom moved. All the others leave it out.", "The hull is built from a list of measured and predicted phases of these elements, in the same method. Most of those were relaxed by a learned potential and then loosely by DFT, which in a few left the potential's cell as it was.", "In our tests the cohesive energies of 22 transition metals missed by 0.4 eV per atom on average, and a compound carries its elements' errors in proportion.", "The states at the Fermi level are averaged over about 0.1 eV.", "A label such as Au1 counts that element's sites, in the structure's order.", "The formation energy is relative to fcc Au, tetragonal In and grey Sn.", "Our list of phases has no other structure of this formula, so none was compared.", "r²SCAN puts grey tin, the reference for Sn, about 0.1 eV per atom too far below white tin, the metal (against the real difference in Mehl et al., arXiv:2010.07168). So a metal's formation energy can be about 0.1 eV too high for each Sn atom, as our fit to measured intermetallics also finds, with a wide scatter. That changes its energy above the hull only where elemental Sn is a competing phase."], "structure": {"cell": {"a": 13.158, "b": 4.295, "c": 6.753, "beta": 118.8}, "sites": [["Au", "2a", 0, 0, 0], ["Au", "4i", 0.2529, 0, 0.2717], ["In", "4i", 0.1083, 0, 0.4818], ["Sn", "4i", 0.373, 0, 0.0342]], "relaxed_in": "r²SCAN", "before_relaxation": {"source": "a calculated one from the Alexandria database", "space_group": "C2/m", "cell": {"a": 13.429, "b": 4.327, "c": 6.785, "beta": 119.12}, "sites": [["Au", "2a", 0, 0, 0], ["Au", "4i", 0.2501, 0, 0.2704], ["In", "4i", 0.1086, 0, 0.4858], ["Sn", "4i", 0.3754, 0, 0.0444]]}}, "values": {"formation_energy_eV_per_atom": -0.151, "energy_above_hull_meV_per_atom": 60, "cohesive_energy_eV_per_atom": 3.23, "band_gap_eV": 0.0, "states_at_fermi_level_per_eV_per_atom": 0.36, "unenhanced_sommerfeld_coefficient_mJ_per_K2_per_mol_of_atoms": 0.85, "density_g_per_cm3": 10.51, "volume_Å3_per_atom": 23.89, "magnetic_order": "none", "formation_energy_with_spin_orbit_eV_per_atom": -0.16, "band_gap_with_spin_orbit_eV": 0.0, "states_at_fermi_level_with_spin_orbit_per_eV_per_atom": 0.36, "dimensions_of_bonding": 3, "is_polar": false, "nearest_neighbours_Å": {"Au–Sn": 2.74, "Au–In": 2.79}, "neighbours": {"Au1": "4 Sn at 2.80 Å, 2 In at 2.85 Å and 2 Au at 2.93 Å", "Au2": "3 Sn (1 at 2.74 and 2 at 2.89 Å), 3 In (2 at 2.79 and 1 at 2.87 Å) and 1 Au at 2.93 Å", "In": "4 Au (2 at 2.79, 1 at 2.85 and 1 at 2.87 Å) and 1 In at 2.98 Å", "Sn": "5 Au (1 at 2.74, 2 at 2.80 and 2 at 2.89 Å)"}, "shortest_distances_of_other_pairs_Å": {"Sn–Sn": 3.59, "In–Sn": 3.68}, "lowest_mixture_of_other_formulas": [{"formula": "Au2InSn", "space_group": "P2_1/m", "share_of_atoms": 0.457, "formation_energy_eV_per_atom": -0.214, "structure_is_from": "Alexandria"}, {"formula": "Au2Sn3", "space_group": "Pnma", "share_of_atoms": 0.286, "formation_energy_eV_per_atom": -0.115, "structure_is_from": "our own calculations"}, {"formula": "AuIn2", "space_group": "Fm-3m", "share_of_atoms": 0.257, "formation_energy_eV_per_atom": -0.312, "structure_is_from": "the Materials Project"}], "energy_above_that_mixture_meV_per_atom": 60}, "notes_on_the_results": {"notes": ["DFT reaches this structure both by itself and after a learned potential has taken the relaxation's first steps. No distortion of lower symmetry was looked for, except any that an order of spins or orbitals brings, so the crystal may be unstable against one.", "No lower state came from starting with parallel spins."]}, "run_times": {"relaxation_and_ground_state": ["The learned potential PET-MAD, first guess at the structure, which DFT may not use (7 atoms): 9 s on 4 vCPUs (AMD EPYC).", "r²SCAN single point, 5 runs (7 atoms): from 8 s to 21 s (both of those: 200 k-points, spin-polarised, light settings) on 4 vCPUs, summing to 65 s.", "r²SCAN single point (7 atoms, 576 k-points): 13 s on 16 vCPUs (Intel Xeon).", "r²SCAN relaxation, 2 runs (7 atoms, 6 steps): 11 s (240 k-points) and 30 s (576 k-points) on 16 vCPUs (Intel Xeon).", "r²SCAN relaxation (7 atoms, 96 k-points, 5 steps): 22 s on 4 vCPUs (Intel Xeon).", "r²SCAN single point with band energies (7 atoms, 270 k-points, bands at 372 k-points): 17 s on 16 vCPUs (Intel Xeon).", "r²SCAN single point with density of states (7 atoms, 135 k-points, 1,080-point k-mesh for the density of states): 7 s on 16 vCPUs (Intel Xeon).", "r²SCAN+SOC single point with density of states (7 atoms, 135 k-points, 1,080-point k-mesh for the density of states): 49 s on 16 vCPUs (Intel Xeon).", "Together these used 40 vCPU-minutes."]}}